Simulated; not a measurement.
{"formula": "YSc2PtGa3Ge2", "space_group": "Amm2", "property": "plasma frequency and Fermi velocity", "method": {"name": "r²SCAN", "program": "The DFT code and BoltzTraP2 26.3.1", "known_error": "In our tests on 28 metals, its plasma frequencies missed the measured ones by 13% in the median and were mostly too high, most of all in the magnets Fe and FeSn, at 1.7 and 2.6 times the measured."}, "notes": ["BoltzTraP2 interpolated the bands from 215 irreducible k-points. The sums over the Fermi surface are at 300 K, without spin–orbit coupling. The plasma frequency is Drude's, unscreened. All electrons are taken to have one mean free path λ, which isn't calculated. Correlations that make electrons heavier are left out."], "structure": {"cell": {"a": 4.105, "b": 12.037, "c": 6.661}, "sites": [["Y", "2a", 0, 0, 0], ["Sc", "4d", 0, 0.208, 0.3809], ["Pt", "2a", 0, 0, 0.5644], ["Ga", "2b", 0.5, 0, 0.3336], ["Ga", "4e", 0.5, 0.1194, 0.6953], ["Ge", "4e", 0.5, 0.1736, 0.0844]], "relaxed_in": "r²SCAN", "starting_structure": "a calculated one from the Open Quantum Materials Database"}, "values": {"plasma_frequency_eV": 3.05, "rms_fermi_velocity_1e5_m_per_s": 3.87, "resistivity_times_mean_free_path_1e-16_ohm_m2": 22.8, "lowest_plasma_frequency_eV": 2.9, "highest_plasma_frequency_eV": 3.27, "resistivity_times_mean_free_path_along_best_axis_1e-16_ohm_m2": 21.4, "resistivity_times_mean_free_path_along_worst_axis_1e-16_ohm_m2": 23.8}, "ground_state": {"method": "r²SCAN", "program": "dft", "energy_above_hull_meV_per_atom": 11, "magnetic_order": "none"}, "notes_on_the_results": {"notes": ["The plasma frequency is 3.27 eV along b, 2.96 along c and 2.90 along a, with a root mean square of 3.05. On their own k-mesh, these sums have 0.43 states per eV and atom at the Fermi level.", "The resistivity times λ is 21.4 × 10⁻¹⁶ Ω m² along b, 23.2 along c and 23.8 along a, with a harmonic mean of 22.8."]}, "run_times": {"this_property": ["r²SCAN single point with band energies (9 atoms, 288 k-points, bands at 96 k-points): 33 s on 4 vCPUs (AMD EPYC).", "r²SCAN single point with band energies, 2 runs (9 atoms, 288 k-points): 15 s (bands at 215 k-points) and 25 s (bands at 320 k-points) on 16 vCPUs (AMD EPYC).", "BoltzTraP2, band interpolation and Boltzmann transport, 2 runs (9 atoms, 5 bands): 4 s (215 irreducible k-points) and 5 s (96 irreducible k-points) on 4 vCPUs (AMD EPYC).", "Together these used 13 vCPU-minutes."]}}